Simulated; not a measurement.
{"formula": "InSb3Se6", "space_group": "P2_1/m", "property": "electronic permittivity and Born charges", "method": {"name": "HSE06 perturbation theory, with the ions held, on the structure from r²SCAN+rVV10", "program": "dft", "known_error": "In our tests of HSE06 on 19 crystals without moments, the electronic permittivity was typically 2% from the measured one, and at worst 35% too low."}, "notes": ["The structure's stability wasn't tested in HSE06.", "The values leave out spin–orbit coupling."], "caution": "Some of these results are doubtful; see the notes after them.", "structure": {"cell": {"a": 9.44, "b": 3.988, "c": 14.643, "beta": 89.5}, "sites": [["In", "2e", 0.1462, 0.25, 0.4466], ["Sb", "2e", 0.3278, 0.25, 0.9621], ["Sb", "2e", 0.5105, 0.25, 0.6373], ["Sb", "2e", 0.9738, 0.25, 0.2013], ["Se", "2e", 0.0237, 0.25, 0.6136], ["Se", "2e", -0.038, 0.25, -0.0893], ["Se", "2e", 0.3213, 0.25, 0.2976], ["Se", "2e", 0.5911, 0.25, 0.9097], ["Se", "2e", 0.6615, 0.25, 0.4854], ["Se", "2e", 0.6984, 0.25, 0.1831]], "relaxed_in": "r²SCAN+rVV10", "starting_structure": "a calculated one from the Alexandria database"}, "values": {"electronic_permittivity": null, "refractive_index": null, "principal_refractive_indices": null, "birefringence": null, "reflectance_below_the_gap": null, "electronic_polarisability_Å3_per_formula_unit": null, "electronic_permittivity_tensor": null, "born_charges_e": null}, "ground_state": {"method": "r²SCAN+rVV10", "program": "dft", "energy_above_hull_meV_per_atom": 12, "magnetic_order": "none"}, "notes_on_the_results": {"notes": ["The numbers that follow are only as calculated, and are too unsure to count as results. The response to a field didn't converge with the k-points of our usual mesh, and no finer one was run.", "Electronic permittivity ε∞, with the ions held: 12.29 along b, and from 8.54 to 10.48 in the plane of a and c, with a mean of 10.44. Well below the gap and above the vibrations, the mean gives a refractive index of 3.230, and the birefringence is 0.584.", "Born charges in e, as means over directions, with their range over an element's sites: In +4.00, Sb +3.10 to +4.30, Se −3.00 to −2.06.", "Where the gap without exact exchange is narrow or closed, as it is here, HSE06's electronic permittivity can be far off.", "The remaining notes are on the crystal's structure and ground state.", "The crystal's relaxation moved far from the starting structure.", "The ground state's band edges weren't searched for again with spin–orbit coupling, so its gap with that may be too wide.", "In r²SCAN+rVV10, a gap as narrow as this crystal's is often half the real one, or less."]}, "run_times": {"this_property": ["HSE06 single point (20 atoms, 16 k-points): 57 s on 16 vCPUs (Intel Xeon).", "HSE06 DFPT permittivity and Born charges with their ground state (20 atoms, 16 k-points): 47 min on 32 vCPUs (Intel Xeon).", "Together these used 25 vCPU-hours."]}}